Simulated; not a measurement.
{"formula": "InPO4", "space_group": "Pnma", "property": "Seebeck coefficient against doping and temperature", "of": {"carriers": "electrons"}, "method": {"name": "Boltzmann equation at a constant relaxation time, on HSE06's bands with spin–orbit coupling, as our own script fitted them to its levels and r²SCAN's", "program": "The DFT code and BoltzTraP2 26.3.1", "known_error": "In our only tests with gaps over 1 eV in r²SCAN, on three oxides and TiCoSb, whose gaps reach 2.2 eV, it fell short of all 14 measured coefficients, typically by a third. Our checks add no k-points between the lines that a note describes, so a value can occasionally be off by several times what they show, above all where many bands cross near an edge, as in a supercell."}, "notes": ["Each mass is that of one parabolic band with as many electrons and the same conductivity or Seebeck coefficient.", "The values without an axis are for grains of all orientations side by side.", "While one sign of carrier conducts, the coefficient depends on how the relaxation time changes with energy, and not on its length. The second set of values has scattering in proportion to the density of states, which in doped crystals missed measurements by more, nearly always falling short, and sometimes had the wrong sign.", "The highest power factor is sought among the dopings of 10¹⁷ to 10²¹ per cm³ that give the coefficient the carriers' own sign, and leave the Fermi level within 0.5 eV of the gap.", "Doping only moves the Fermi level in the static crystal's bands, which is crude at 10²¹ per cm³. Phonon drag and polarons are left out, and whether the crystal can be so doped or so heated isn't calculated.", "The remaining notes are on the crystal's structure and ground state.", "A real form can lie above another if it is made at high pressure or temperature. DFT can also misrank two forms, as r²SCAN puts rutile above anatase, and hcp Co above bcc.", "The gap in r²SCAN is typically 20 to 30% too narrow, by our tests."], "structure": {"cell": {"a": 8.926, "b": 6.923, "c": 4.829}, "sites": [["In", "4a", 0, 0, 0], ["P", "4c", 0.1774, 0.25, 0.4822], ["O", "4c", 0.1219, 0.25, 0.7877], ["O", "4c", 0.3527, 0.25, 0.4611], ["O", "8d", 0.1256, 0.0639, 0.3459]], "relaxed_in": "r²SCAN", "starting_structure": "a calculated one from the Materials Project"}, "values": {"net_doping_per_cm3": [1e+18, 1e+19, 1e+20, 1e+21], "seebeck_coefficient_microvolt_per_K": {"300 K": [-379, -191, -57, null], "600 K": [-469, -274, -107, null], "900 K": [-522, -326, -146, null]}, "seebeck_coefficient_with_scattering_by_density_of_states_microvolt_per_K": {"300 K": [-335, -152, -36, null], "600 K": [-422, -230, -73, null], "900 K": [-474, -278, -105, null]}, "seebeck_coefficient_by_axis_microvolt_per_K": {"a": {"300 K": [-379, null, -57, null], "600 K": [-469, -274, -107, null], "900 K": [-522, -326, -146, null]}, "b": {"300 K": [-380, -191, -57, null], "600 K": [-470, -275, -107, null], "900 K": [-523, -327, -147, null]}, "c": {"300 K": [null, null, -57, null], "600 K": [-469, -274, -107, null], "900 K": [-522, -326, -146, null]}}, "conductivity_over_relaxation_time_1e18_per_ohm_m_s": {"300 K": [0.068, 0.67, 6.4, null], "600 K": [0.066, 0.66, 6.3, null], "900 K": [0.064, 0.64, 6.2, null]}, "conductivity_over_relaxation_time_by_axis_1e18_per_ohm_m_s": {"a": {"300 K": [0.068, null, 6.4, null], "600 K": [0.066, 0.65, 6.3, null], "900 K": [0.064, 0.64, 6.2, null]}, "b": {"300 K": [0.069, 0.68, 6.6, null], "600 K": [0.067, 0.67, 6.5, null], "900 K": [0.066, 0.65, 6.4, null]}, "c": {"300 K": [null, null, 6.3, null], "600 K": [0.065, 0.64, 6.2, null], "900 K": [0.063, 0.63, 6.1, null]}}, "fermi_level_above_the_conduction_band_bottom_eV": {"300 K": [-0.05, 0.02, 0.18, null], "600 K": [-0.15, -0.03, 0.17, null], "900 K": [-0.28, -0.09, 0.15, null]}, "conductivity_mass_in_electron_masses": {"300 K": [0.42, 0.42, 0.44, null], "600 K": [0.43, 0.43, 0.45, null], "900 K": [0.44, 0.44, 0.45, null]}, "seebeck_mass_in_electron_masses": {"300 K": [0.41, 0.41, 0.42, null], "600 K": [0.41, 0.41, 0.42, null], "900 K": [0.42, 0.42, 0.42, null]}, "highest_power_factor_over_relaxation_time_1e10_W_per_m_K2_s": {"300 K": null, "600 K": 7.4, "900 K": 13}, "doping_at_that_power_factor_per_cm3": {"300 K": null, "600 K": 6e+19, "900 K": 1e+20}, "seebeck_coefficient_at_that_power_factor_microvolt_per_K": {"300 K": null, "600 K": -135, "900 K": -134}, "gap_of_these_bands_eV": 4.87}, "ground_state": {"method": "r²SCAN", "program": "dft", "energy_above_hull_meV_per_atom": 6, "magnetic_order": "none"}, "notes_on_the_results": {"notes": ["The bands are r²SCAN's, corrected by a fit to HSE06's own levels at 38 k-points. Near the edges the fit misses a point that is left out of it by about 5 meV, on average.", "The bands have a gap of 4.87 eV, against a gap of 3.74 eV in r²SCAN with spin–orbit coupling.", "Within 0.3 eV of their bottom, the conduction bands have minima at Γ (one valley).", "The sums count the calculated bands' states within 1.2 eV of the band edges, with BoltzTraP2's limit on the Fermi function's argument (fd._FD_XMAX) set to 60. For the second set, our script finds the mean squared velocity at each energy in bins of 0.005 meV, on up to eight randomly shifted k-meshes.", "BoltzTraP2 interpolated the bands from 472 k-points that symmetry leaves distinct, and misses further points near the edges by about 1 meV. The crystal's lattice planes lie up to 8.9 Å apart, so each k-point near a band edge was put on a line of 12 across the zone, at right angles to those planes. As a check, the sums were repeated with lines of half as many, and with a Fourier series that is smoother from one line to the next, each time with other random shifts. That changes the given tables of Seebeck coefficients and conductivities by 5% or less, with a coefficient's size taken as at least 86 μV/K and at most 500. Any that it changes by over 5%, or doesn't give, is null, as is an axis's coefficient wherever its conductivity is. So is any mass or power factor that rests on one, or itself changes by over 10%, or whose best doping isn't settled.", "A Seebeck coefficient is also null where the Fermi level would lie over 0.5 eV beyond the gap, which wasn't calculated.", "The remaining notes are on the crystal's structure and ground state.", "The crystal lies 6 meV per atom above another structure of this formula, a measured one (COD 2310636) in space group Cmcm."]}, "run_times": {"this_property": ["r²SCAN+SOC single point with band energies, 7 runs (24 atoms, 36 k-points): from 15 s (bands at 8 k-points) to 45 s (bands at 66 k-points) on 16 vCPUs (AMD EPYC), summing to 3.3 min.", "Gaussian-process model of a hybrid's correction to the bands, 3 runs: 1 to 2 s each on 4 vCPUs (AMD EPYC), summing to 5 s.", "HSE06+SOC single point with band energies, 3 runs (24 atoms, 18 k-points, light settings): from 70 s (bands at 9 k-points) to 76 s (bands at 12 k-points) on 32 vCPUs (AMD EPYC), summing to 3.6 min.", "r²SCAN+SOC single point with band energies, 3 runs (24 atoms, 36 k-points): from 36 s (bands at 90 k-points) to 1.8 min (bands at 89 k-points) on 16 vCPUs (Intel Xeon), summing to 3.1 min.", "BoltzTraP2, band interpolation and Boltzmann transport, 3 runs (24 atoms, 14 bands): from 16 s to 16 s (both of those: 472 irreducible k-points) on 4 vCPUs (AMD EPYC), summing to 48 s.", "BoltzTraP2, band interpolation and search for valleys (24 atoms, 14 bands, 209 irreducible k-points): 3 s on 4 vCPUs (AMD EPYC).", "Together these used 3.7 vCPU-hours."]}}